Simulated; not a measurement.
{"material": "amorphous Al₈₀Mg₁₄Zr₆ oxide", "nominal_atomic_percent": {"Al": 32.52, "Mg": 5.69, "O": 59.35, "Zr": 2.44}, "how_its_cells_were_made": "The learned potential PET-MAD-S 1.6 cooled 6 melts of about 98 atoms (starting temperature 3000 to 3300 K) at 66 to 73 K/ps, with its pressure corrected to DFT's, to 45% of their starting temperature, and then to 300 K in a few ps. VASP, in r²SCAN+rVV10 without spin, then relaxed each glass's atoms and volume at 0 K. Springs kept the hot anions from pairing. So fast a quench leaves more disorder than a real glass has, and the composition may really crystallise or unmix.", "cell": "Number 4 of 6. One cell's values scatter about the glass's.", "atoms_in_the_cell": {"Al": 32, "Mg": 5, "O": 59, "Zr": 3}, "structure": {"method": "A learned potential's quench, last relaxed in r²SCAN+rVV10 by our DFT code.", "cubic_cell_side_angstrom": 10.165, "positions_angstrom": {"Al": [[3.81, 7.2, 7.21], [6.82, 6.95, 7.6], [6.96, 2.41, 2.84], [7.31, 8.43, 2.7], [3.88, 1.74, 9.2], [1.23, 4.46, 5.14], [8.52, 9.85, 5.24], [3.96, 8.49, 1.53], [5.01, 3.69, 1.48], [5.8, 8.8, 5.49], [7.26, 6.16, 4.74], [1.27, 6.89, 0.9], [3.1, 8.16, 4.36], [2.06, 4.43, 2.0], [2.13, 4.72, 8.0], [3.68, 2.81, 6.59], [6.45, 8.45, 0.23], [5.48, 0.72, 1.31], [7.43, 5.46, 1.91], [6.19, 4.38, 6.25], [9.1, 8.21, 9.58], [0.06, 6.03, 3.25], [8.74, 2.84, 5.38], [8.35, 0.69, 0.31], [4.11, 6.04, 10.01], [3.22, 0.06, 6.55], [6.9, 4.37, 9.26], [9.57, 3.13, 7.89], [9.94, 0.19, 7.59], [2.08, 9.24, 9.23], [9.68, 4.99, 10.02], [1.17, 1.3, 5.1]], "Mg": [[9.23, 5.47, 6.67], [0.06, 2.22, 2.6], [0.36, 9.23, 3.0], [1.13, 2.07, 9.97], [3.85, 5.56, 4.08]], "O": [[0.35, 9.06, 8.81], [10.03, 6.75, 9.95], [9.56, 1.12, 5.49], [1.0, 6.13, 7.47], [6.39, 2.7, 9.03], [4.47, 2.19, 0.67], [7.02, 7.09, 1.53], [5.35, 4.85, 0.19], [1.44, 0.12, 6.53], [0.3, 4.96, 1.62], [7.79, 4.43, 5.47], [8.07, 2.39, 7.01], [6.56, 7.83, 4.24], [9.8, 1.41, 0.88], [1.43, 8.52, 4.52], [8.46, 2.48, 3.66], [3.75, 3.98, 2.67], [8.39, 5.91, 3.34], [8.62, 9.32, 3.56], [3.48, 5.94, 8.38], [7.15, 1.47, 1.35], [2.32, 8.28, 0.51], [2.65, 4.27, 6.21], [5.89, 9.21, 1.91], [5.44, 7.85, 6.99], [3.2, 3.15, 8.33], [7.9, 6.83, 6.28], [5.32, 1.72, 3.02], [8.04, 4.68, 0.5], [4.13, 9.36, 5.21], [6.23, 5.29, 7.83], [3.01, 1.62, 5.38], [0.82, 4.04, 9.16], [10.14, 3.73, 6.3], [5.57, 5.51, 5.04], [2.85, 8.63, 7.69], [5.86, 10.15, 9.74], [0.27, 1.72, 8.25], [3.75, 7.44, 2.95], [7.48, 7.68, 9.02], [8.32, 9.11, 0.76], [6.89, 10.1, 5.92], [1.81, 5.29, 3.58], [4.79, 7.63, 0.13], [9.4, 8.94, 6.48], [2.52, 0.7, 9.54], [6.44, 4.07, 2.46], [1.37, 0.68, 3.39], [3.09, 6.92, 5.63], [8.66, 4.58, 8.43], [4.36, 0.95, 7.6], [3.66, 0.05, 1.89], [1.03, 2.93, 4.24], [0.17, 6.1, 5.09], [2.64, 5.67, 0.79], [5.39, 2.89, 6.33], [8.31, 0.32, 8.66], [0.45, 7.46, 2.32], [1.86, 2.71, 1.6]], "Zr": [[6.59, 1.21, 7.81], [3.17, 1.71, 2.89], [0.92, 7.77, 6.31]]}}, "density": {"method": "The volume that VASP's r²SCAN+rVV10 gave after the learned potential's quench.", "known_error": "It was 4% from the measured density (root mean square) in 45 oxide glasses and dense films.", "g_per_cm3": 3.48}, "thermal_conductivity": {"method": "Calculated by the harmonic theory of Allen and Feldman, in r²SCAN+rVV10 without spin, by our plane-wave PAW DFT code. That relaxed the cell's atoms again at its volume, to 0.003 eV/Å, and found its force constants by perturbation theory, at 500 eV and Γ. They were interpolated to 4×4×4 wavevectors, with the long-ranged forces of the Born charges. A mode's diffusivity sums its couplings to the others by the heat flux, and we gave that sum's delta function a Gaussian's standard deviation of 1.5 meV, which is four spacings of the lower half of the modes. The modes have Bose–Einstein statistics, and the structure is frozen at every temperature. Anharmonicity, the long free paths of sound waves, any electrons' heat and a film's interfaces are left out.", "known_error": "It usually reads low, and it failed its check on films. For about 55 bulk oxide glasses at room temperature, it gave a median 0.8 of the measured value, and 0.65 to 1.1 for eight in ten. About a quarter of those were measured as diffusivities, which we multiplied by our own heat capacities. For 19 oxide and nitride films the median was 0.8 too, but that range was 0.5 to 1.6, and it predicted the changes between one laboratory's films no better than assuming none. In–Zn and In–Ga–Zn oxides read 0.45 to 0.75, and no oxide of Hf or Zr could be checked. Other temperatures are nearly unchecked, and the cold values can be much lower still, as Si₃N₄'s was at 100 K.", "at_300_k_w_per_m_k": 1.43, "along_x_y_and_z_at_300_k_w_per_m_k": [1.49, 1.39, 1.42], "by_temperature_w_per_m_k": {"100 K": 0.537, "150 K": 0.86, "200 K": 1.11, "250 K": 1.3, "300 K": 1.43, "400 K": 1.6, "500 K": 1.7, "600 K": 1.76}}, "dielectric_response": {"method": "Perturbation theory in r²SCAN+rVV10 by our DFT code, on a shifted 2×2×2 mesh, with the ions' part from the harmonic modes at Γ. One soft mode can dominate that part in a cell.", "known_error": "These weren't themselves checked against measurements. In 356 oxide cells both constants were a median 2% above those of a method in VASP, whose static constant erred by about 25% against measured oxides. That one was 1.6 to 1.8 times too high for five of nine films with much La or Zr, and only 0.4 to 0.6 of the four highest measured constants, those of Nb₂O₅, SrTa₂O₆, LaLuO₃ and a bismuth borate.", "electronic_dielectric_constant": 3.06, "static_dielectric_constant": 11.8, "mean_born_charges_e": {"Al": 2.79, "Mg": 2.07, "O": -1.92, "Zr": 4.57}}, "run_times": ["r²SCAN+rVV10 relaxation, perturbation theory with a field and Allen–Feldman sums in our DFT code (99 atoms): 333 s on 16 vCPUs (AMD EPYC)."]}